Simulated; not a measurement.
{"molecule": "Y(SH)2", "what": "The cross section and rate for the ionisation of bis(sulfanyl)yttrium by electrons, with its polarisability, in the gas", "formula": "H2S2Y", "ligands": {"SH": "sulfanyl"}, "about": "Each species is calculated as one molecule in vacuum, in its lowest form found. Molecules are chosen to fill series, and some have never been made.", "series": ["The ions of M(SH)2, in the gas", "The ions of YX2, in the gas", "The ions of Y(SH)ₙ, in the gas"], "method": {"structure": "The lowest form found of the neutral, a doublet, from starts that the learned potential OrbMol-v2 proposed. It was relaxed in ωB97X-D3(BJ), in PySCF.", "cross_section": "The binary-encounter-Bethe (BEB) model of Kim and Rudd (Phys. Rev. A 50, 3954), a formula with no fitted constant, on the binding and kinetic energies of Hartree–Fock orbitals from PySCF 2.15.1. Those are in def2-TZVP. The level with the largest share (98%) of the orbital that ωB97X-D3(BJ)'s ion lacks is moved to ωB97M-V's vertical ionisation energy, as is any that lies above that, and the others keep Hartree–Fock's energies, which are often too deep. The rates depend strongly on those levels, so they're rougher than the peak. It's the total over all the ions that a collision gives, but leaves out excitation followed by autoionisation. Orbitals of like energies are listed together. Atoms beyond Ne have that basis uncontracted, and SBKJC core potentials, after Huo and Kim (Chem. Phys. Lett. 319, 576). Ionisation from those cores is left out.", "on_G₀W₀'s_levels": "The same sum, on ωB97X-D3(BJ)'s orbitals in that basis, with their binding energies from PySCF's G₀W₀ (density-fitted, by analytic continuation), and with no level moved. Each estimates a band of the photoelectron spectrum, without spin–orbit coupling, though beyond about 20 eV a real band often breaks up into satellites. Levels that DFT puts deeper than 40 eV only keep DFT's energies, and are marked so. A level's make-up is Löwdin's, in the free atoms' orbitals. Each spin has levels of its own, which only roughly stand for the ion's multiplets.", "dipole_and_polarisability": "ωB97M-V without its VV10 term, in PySCF, with all electrons in x2c-TZVPPall and diffuse functions. The polarisability is the electronic part alone, from the dipole in small static fields."}, "checks_against_measurements": ["On 1 measured peak cross section of a transition metal's compound, BEB on Hartree–Fock's levels is off by 0.30 Å² (2.0%), but that is too few to judge. BEB on G₀W₀'s levels is off by 9.7%.", "The rates, and the cross sections away from the peak, aren't checked.", "On 23 measured first photoelectron bands of transition metals' compounds (mostly closed shells), G₀W₀ is off by a mean of 0.25 eV (2.6%) and at most 0.7 eV, which passes the limit of 5% that was set beforehand. Their deeper levels aren't checked.", "On 16 measured polarisabilities (of hydrides, halides, three metallocenes and OsO4), ωB97M-V is off by a mean of 0.31 Å³ (3.6%), which passes the limit of 6% that was set beforehand, as do its trends. It had no case like this one, so this counts as unchecked."], "vertical_ionisation_energy_eV": {"ωB97M-V": 6.36, "PBE0-D3(BJ)": 6.39, "r²SCAN-D4": 6.31, "B2GP-PLYP-D3(BJ)": 6.41, "CCSD(T)": 6.45}, "Hartree–Fock_orbitals_[binding_eV,kinetic_eV,electrons]": [[6.6, 11.7, 1, "moved to the ionisation energy"], [10.2, 16.8, 3], [10.3, 16.9, 1], [10.6, 21.2, 2], [11.4, 19.2, 2], [14.4, 18.1, 4], [25.2, 12.9, 4], [36.9, 36.1, 6], [62.2, 24.4, 2]], "BEB_cross_section_Å²": {"8 eV": 0.575, "10 eV": 1.18, "12 eV": 2.56, "15 eV": 4.87, "20 eV": 8.1, "30 eV": 11.4, "50 eV": 13.3, "70 eV": 13.2, "100 eV": 12.2, "200 eV": 9.01, "500 eV": 5.02, "1000 eV": 2.98}, "its_peak": {"eV": 56, "Å²": 13.4}, "BEB_rate_coefficient_for_Maxwellian_electrons_m³_per_s": {"kT = 2 eV": {"value": 1.7e-15, "with_the_methods'_highest_and_lowest_ionisation_energies": [1.6e-15, 1.7e-15]}, "kT = 3 eV": {"value": 8.1e-15, "with_the_methods'_highest_and_lowest_ionisation_energies": [7.8e-15, 8.2e-15]}, "kT = 5 eV": {"value": 3.5e-14, "with_the_methods'_highest_and_lowest_ionisation_energies": [3.4e-14, 3.5e-14]}, "kT = 10 eV": {"value": 1.3e-13, "with_the_methods'_highest_and_lowest_ionisation_energies": [1.3e-13, 1.3e-13]}}, "on_G₀W₀'s_levels": {"G₀W₀_levels_[binding_eV,kinetic_eV,electrons,make-up]": [[6.5, 14.2, 1, "54% Y 5s, 33% Y 4d"], [9.6, 17.1, 2, "94% S 3p"], [9.8, 17.3, 2, "82% S 3p"], [9.9, 21.5, 2, "91% S 3p"], [10.7, 19.5, 2, "82% S 3p"], [13.6, 18.2, 4, "56% S 3p, 25% H 1s"], [21.5, 12.9, 4, "70% S 3s"], [33.1, 35.9, 4, "98% Y 4p"], [33.5, 36.3, 2, "100% Y 4p"], [54.9, 24.6, 2, "99% Y 4s", "DFT's"]], "BEB_cross_section_Å²": {"8 eV": 0.454, "10 eV": 1.11, "12 eV": 2.86, "15 eV": 5.45, "20 eV": 8.87, "30 eV": 12.6, "50 eV": 14.6, "70 eV": 14.5, "100 eV": 13.3, "200 eV": 9.78, "500 eV": 5.43, "1000 eV": 3.22}, "its_peak": {"eV": 56, "Å²": 14.7}, "BEB_rate_coefficient_for_Maxwellian_electrons_m³_per_s": {"kT = 2 eV": 1.7e-15, "kT = 3 eV": 8.5e-15, "kT = 5 eV": 3.8e-14, "kT = 10 eV": 1.4e-13}, "agreement": "Its first level, at 6.50 eV, is 2% above ωB97M-V's vertical ionisation energy. Its peak is 10% above that on Hartree–Fock's levels, and its rate at kT = 3 eV is 5% above theirs."}, "in_ωB97M-V": {"dipole_moment_D": 3.25, "mean_polarisability_Å³": 19.7}, "atoms_in_ωB97X-D3(BJ)_Å": "Y 0.000 0.000 0.000; S 2.137 1.295 -0.285; H 2.183 0.936 -1.584; S -1.399 -0.247 2.075; H -2.285 -1.001 1.394", "run_times": ["ωB97X-D3(BJ) relaxations of a neutral species, with its vibrations, and its single points in four functionals and with spin–orbit coupling, and its ions at that structure, its Hartree–Fock orbitals and its dipole in small fields, in PySCF (5 atoms): 429 s on 4 vCPUs (AMD EPYC).", "ωB97X-D3(BJ) single points of a neutral and its cation, with the neutral's Hartree–Fock orbitals and G0W0 levels, in PySCF (5 atoms): 42 s on 4 vCPUs (AMD EPYC)."]}